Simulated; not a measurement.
{"formula": "Y5Sc4", "space_group": "I4/mmm", "property": "magnetic ground state among collinear orders", "method": {"name": "r²SCAN", "program": "dft", "known_error": "On metals with no moment on V to Ni or in an f shell in our tests, it told rightly whether a magnet has a net moment or is an antiferromagnet in 4 of 7, gave moments to 7 of 18 that have no magnetic order, and made weak magnets' moments several times too large. Its competing phases and elements may have used any of our builds. Put on one zero, their energies agreed within 0.13 meV per atom in nine of ten, but about one magnetic run in fifty ended in another state."}, "notes": ["The moments are spins alone, and a site's is that within a sphere whose radius is about 0.4 of its atom's shortest bond.", "A label such as Y1 counts that element's sites, in the structure's order.", "r²SCAN can give a metal moments that are too large, or that the real one lacks, and can choose the wrong order."], "caution": "Some of these results are doubtful; see the notes after them.", "structure": {"cell": {"a": 10.417, "c": 4.931}, "sites": [["Y", "2a", 0, 0, 0], ["Y", "8h", 0.3294, 0.3294, 0], ["Sc", "8i", 0.3471, 0, 0]], "relaxed_in": "r²SCAN", "starting_structure": "a calculated one from the Alexandria database"}, "values": {"magnetic_order": "ferrimagnetic", "kind_of_order_is_decided_in_this_method": false, "net_moment_μB_per_formula_unit": 1.96, "magnetisation_T": 0.086, "site_moments_μB": {"Y1": -0.56, "Y2": 0.1, "Sc": 0.37}, "spin_polarisation_at_fermi_level_percent": -14, "list_of_orders": [{"order": "the ground state's order (spins opposed in all of the Sc–Y1 pairs at 3.62 Å and none of the Sc–Sc pairs at 5.11 Å)", "energy_meV_per_magnetic_atom": 0}, {"order": "spins opposed in all of the Sc–Sc pairs at 5.11 Å (no moment on Y and 0.6 μB on Sc)", "energy_meV_per_magnetic_atom": 8.7}, {"order": "spins opposed in half of the Sc–Y2 pairs at 3.44 Å, half of the Sc–Y1 pairs at 3.62 Å and none of the Sc–Sc pairs at 5.11 Å", "energy_meV_per_magnetic_atom": 12.0}]}, "ground_state": {"method": "r²SCAN", "program": "dft", "energy_above_hull_meV_per_atom": 95}, "notes_on_the_results": {"notes": ["By their coarse meshes of k-points, the list's energies can be several meV off.", "The polarisation is averaged over about 0.1 eV, and is negative since it favours the minority spin.", "Another structure of this formula, one from Alexandria in space group P6_3/mcm, lies 16 meV per atom below the crystal.", "The magnetic order is undecided, since the lowest states are too close to rank with confidence. One of them has opposed spins and no net moment, and the values are for another. Spins are parallel out to 3.34 Å, and opposed in all of the Sc–Y1 pairs at 3.62 Å and in none of the Sc–Sc pairs at 4.93 Å.", "This is the lowest state found from 13 collinear starts. The list's distances and energies, per magnetic atom, are from rougher runs with fewer k-points, on the structure relaxed from parallel spins. Some spins of a parallel start turned over by themselves, so there is no relaxed parallel state to compare with. The list leaves out the state without moments, which lies at +49. The atoms that count as magnetic here are 1/5 of the Y and all of the Sc."]}}